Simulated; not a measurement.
{"formula": "BaPd4As3", "space_group": "P4/mmm", "property": "electric field gradients and quadrupole couplings", "method": {"name": "r²SCAN", "program": "dft", "known_error": "In our tests on 74 crystals, 83 quadrupole couplings of various elements lay typically 10% from the measured ones, and within 25% four times in five, though small ones can be far off."}, "notes": ["The gradients are for atoms at rest. Vzz is the tensor's principal value of largest size. A coupling is the size of eQVzz/h, for the isotope's tabulated quadrupole moment Q (Stone, IAEA, INDC(NDS)-0833, 2021). A site's number counts its element's sites in the structure's order."], "caution": "Some of these results are doubtful; see the notes after them.", "structure": {"cell": {"a": 4.192, "c": 9.336}, "sites": [["Ba", "1a", 0, 0, 0], ["Pd", "4i", 0, 0.5, 0.3429], ["As", "1b", 0, 0, 0.5], ["As", "2h", 0.5, 0.5, 0.1961]], "relaxed_in": "r²SCAN", "starting_structure": "a calculated one from the Alexandria database"}, "values": {"sites": {"Ba": {"Vzz_1e21_V_per_m2": -5.1, "asymmetry": 0.0, "isotope": "137Ba", "quadrupole_coupling_size_MHz": 29.1, "highest_NQR_line_MHz": 14.5}, "Pd": {"Vzz_1e21_V_per_m2": null}, "As1": {"Vzz_1e21_V_per_m2": 4.48, "asymmetry": 0.0, "Vzz_axis": "along c", "isotope": "75As", "quadrupole_coupling_size_MHz": 33.7, "highest_NQR_line_MHz": 16.8}, "As2": {"Vzz_1e21_V_per_m2": -3.87, "asymmetry": 0.0, "Vzz_axis": "along c", "isotope": "75As", "quadrupole_coupling_size_MHz": 29.1, "highest_NQR_line_MHz": 14.5}}}, "ground_state": {"method": "r²SCAN", "program": "dft", "energy_above_hull_meV_per_atom": 67, "magnetic_order": "none"}, "notes_on_the_results": {"notes": ["In 10²¹ V/m², Vzz comes out as −2.89 (asymmetry 0.50) at Pd. That isn't given as a value, since it's what is left of large parts that cancel, on which our codes have disagreed.", "By Löwdin's projections, As1's p orbital along the axis of Vzz holds 1.11 electrons, and the two across it 1.18 each on average; As2's p orbital along the axis of Vzz holds 1.26 electrons, and the two across it 1.22 each on average. These counts move charge from anions to cations, so they compare only between sites with like neighbours, and to about 0.03 electron. In our tests an imbalance of under 0.2 electron followed the gradient poorly.", "At Ba, a coarser mesh of k-points may change the gradient by up to a quarter, or by 0.04 × 10²¹ V/m² where it is small."]}, "run_times": {"this_property": ["r²SCAN single point with electric field gradients (8 atoms, 2,352 k-points): 12 s on 16 vCPUs (Intel Xeon).", "r²SCAN single point with electric field gradients (8 atoms, 1,152 k-points): 16 s on 4 vCPUs (AMD EPYC).", "r²SCAN single point (8 atoms, 576 k-points): 16 s on 4 vCPUs (AMD EPYC).", "Together these used 5.3 vCPU-minutes."]}}